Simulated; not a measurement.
{"formula": "WTe2", "space_group": "P6_3/mmc", "property": "point defect", "of": {"defect": "Tm on W's site"}, "method": {"name": "HSE06 supercell at one k-point, with the atoms held where r²SCAN+rVV10 left them after a search in PBEsol, and corrected for its size, with the 4f electrons of Tm held in the core, as many as Tm³⁺ has", "program": "VASP 6.6.1, with our DFT code for the band gap and the permittivities, and pydefect 0.10.1 for the correction", "known_error": "This sort of defect wasn't checked systematically, but donors' levels deeper than 0.1 eV were 0.3 eV from measured ones on average, and anion vacancies' 0.5 eV; any level at which the 4f shell of Tm gains or loses an electron is missing, and so is any charge that needs one."}, "notes": ["Charges from +1 to −1 were calculated, in a supercell of 54 atoms whose images lie 10.6 Å apart. There, at one mean-value k-point, away from Γ, VASP relaxed nine defect structures with PBEsol, and then, with r²SCAN+rVV10, the best at each charge that the defect held. A relaxation stops, often at its first step in the second functional, once it is predicted to gain under 4 meV more in the first or 8 meV in the second, and that gain is counted. One that runs out of steps may have up to 50 meV left. The size correction (after Kumagai and Oba) uses a static permittivity of 8.3 to 18.5 by axis.", "The 4f electrons of Tm are held in the core, so any band edge, level or trapping that they would bring is left out.", "The remaining notes are on the crystal's structure and ground state.", "A real form can lie above another if it is made at high pressure or temperature. DFT can also misrank two forms, as r²SCAN puts rutile above anatase, and hcp Co above bcc.", "Without spin–orbit coupling, a narrow gap in r²SCAN+rVV10 of a compound of Sb, Te, Hg or Tl can be too wide as well as too narrow.", "With spin–orbit coupling a gap in r²SCAN+rVV10 is usually too narrow, so it needn't be nearer the real one than the gap without."], "caution": "Some of these results are doubtful; see the notes after them.", "structure": {"cell": {"a": 3.539, "c": 14.212}, "sites": [["W", "2c", "1/3", "2/3", 0.25], ["Te", "4f", "1/3", "2/3", 0.6234]], "relaxed_in": "r²SCAN+rVV10", "starting_structure": "a calculated one from the Materials Project"}, "values": {"host_band_gap_eV": 1.24, "further_charges_may_be_stable": true}, "ground_state": {"method": "r²SCAN+rVV10", "program": "our DFT code", "energy_above_hull_meV_per_atom": 30, "magnetic_order": "none"}, "notes_on_the_results": {"notes": ["VASP then ran HSE06 on three of the defect's structures and on the perfect cell, with the atoms held. Those are the states that were stable in r²SCAN or might become so, and the hybrid hasn't tested any other charge. The valence-band top is the perfect cell's highest level, moved by r²SCAN's step from its k-point to the true top, and the gap of 1.2 eV is HSE06's by our DFT code. These values leave out spin–orbit coupling, which narrows the ground state's gap by 0.19 eV.", "As the Fermi level rises through the gap, the defect's charge goes from +1 to 0, then −1. (+1/0) lies 0.08 eV above the valence-band top and 1.16 eV below the conduction-band bottom. (0/−1) lies 0.42 eV above the valence-band top and 0.82 eV below the conduction-band bottom.", "Counting from the valence-band top, the study from r²SCAN+rVV10's energies, in the same gap, has (+1/0) at 0.11 eV; (0/−1) at 0.42 eV.", "At a charge of −1, with two unpaired electrons and 71% of the atoms' spin on five W, it has 6 Te at 2.88 Å, where W had 6 Te at 2.72 Å. At a charge of 0, with one unpaired electron and 64% of the atoms' spin on three W, it has 6 Te at 2.88 Å, where W had 6 Te at 2.72 Å. At a charge of +1, it has 6 Te at 2.89 Å, where W had 6 Te at 2.72 Å.", "No charge more negative than −1 was calculated, though it may reach one, so a level may be missing. This Tm has three valence electrons fewer than the W that it replaces, so the defect could take electrons as far as a charge of −3, and may well have further acceptor levels. Each charge's spin was chosen at a k-point that splits degenerate levels, and in PBEsol unless another came close there, so a higher one may be the true one. This Tm has no valence electron left to give once the defect's charge is −1, so at +1 the further holes are on the host's atoms. Only the nearest neighbours are listed, so longer bonds may be left out.", "The level (+1/0) lies so near the valence-band top that the charge +1 may not be stable.", "The remaining notes are on the crystal's structure and ground state.", "The crystal lies 30 meV per atom above another structure of this formula, one from the Materials Project in space group Pmn2_1."]}, "run_times": {"this_property": ["Our DFT code, r²SCAN single point, 2 runs (6 atoms): 4 s (98 k-points) and 4 s (363 k-points) on 4 vCPUs (AMD EPYC 9R45).", "Our DFT code, r²SCAN single point with band energies, 4 runs (6 atoms): from 4 s (98 k-points, bands at 24 k-points) to 9 s (128 k-points, bands at 4 k-points) on 4 vCPUs, summing to 25 s.", "Our DFT code, HSE06 single point with band energies (6 atoms, 128 k-points, bands at 2 k-points): 77 s on 16 vCPUs (Intel Xeon).", "Our DFT code, r²SCAN DFPT Γ-point phonons, permittivity and Born charges with their ground state (6 atoms, 243 k-points, further k-points of its own for the field's response): 71 s on 4 vCPUs (AMD EPYC 9R45).", "pydefect, finite-size charge corrections, 11 runs: 2 to 4 s each on 4 vCPUs (Intel Xeon), summing to 31 s.", "Its runs, timed or not, include those on the perfect crystal, and the semilocal search for the defect's structures."]}}